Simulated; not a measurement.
{"formula": "Sc2SbSe", "space_group": "Pmmn", "property": "orbital make-up of the electronic states", "method": {"name": "r²SCAN, with Löwdin's projections of the states", "program": "our DFT code", "known_error": "In our tests on 61 crystals, our DFT code and VASP agreed within 0.05 eV on a centre and 1 point on a share nine times in ten, but another choice of orbitals often changes a share by 10 to 60% of itself, and typically moves a centre by 0.1 eV, or by 0.3 for an early metal's d and 0.7 for a metal's p."}, "notes": ["Our DFT code projects the states on free atoms' orbitals, made orthogonal by Löwdin's method, and our own script averages over energy, so counts and shares are approximate.", "A shell's centre is the mean energy of the middle 80% of its filled states, over all its element's atoms, and its marks are the means around their 10% and 90% points. Its count includes its share of the bonds, so a formally empty shell has one too.", "Energies are from the Fermi level, and states are counted down to −17 eV. A shell may have gaps between its marks, so its centre is a mean and needn't be a level. Weight in a distant band can pull a mark far out, and the centre too.", "Densities of states are of both spins, and are converged to about 5%, except beside narrow peaks and in dips. Those at the Fermi level are averaged over about 0.1 eV, so beside a steep edge they take in its tail.", "The rest of the states lies in shells that aren't named, such as most elements' outer s, or in no orbital, as between the atoms. Most metals' empty p shells aren't projected on, so their neighbours' counts and shares take in part of that weight.", "The d shell of Sc is wide enough to take in part of the neighbours' states, so its weight in the filled states and at the Fermi level can be too high.", "These states are calculated without spin–orbit coupling, which would split Sb 5p and Se 4p."], "caution": "The crystal's structure or ground state is in some doubt; see the notes after the results.", "values": {"filled_shells": {"Sc 3d": {"electrons_per_atom": 1.8, "centre_eV": -2.65, "lower_mark_eV": -7.1, "upper_mark_eV": -0.3}, "Sb 5s": {"electrons_per_atom": 1.6, "centre_eV": -9.73, "lower_mark_eV": -10.4, "upper_mark_eV": -8.4}, "Sb 5p": {"electrons_per_atom": 4.0, "centre_eV": -2.77, "lower_mark_eV": -4.7, "upper_mark_eV": -1.7}, "Se 4p": {"electrons_per_atom": 4.8, "centre_eV": -4.79, "lower_mark_eV": -5.8, "upper_mark_eV": -3.4}}, "states_at_the_fermi_level_per_eV_per_atom": 0.44, "mean_states_per_eV_per_atom_in_ranges_from_the_fermi_level": {"−1.5 to 0 eV": 0.23, "−0.3 to 0 eV": 0.42, "0 to 0.3 eV": 0.5, "0 to 1.5 eV": 0.97}, "shares_at_the_fermi_level_percent": {"Sc 3d": 87, "Sb 5p": 4, "Se 4p": 2, "the rest": 6}, "states_at_the_fermi_level_per_eV_per_atom_of_its_element": {"Sc 3d": 0.76, "Sb 5s": 0.001, "Sb 5p": 0.074, "Se 4p": 0.041}}, "structure": {"origin_choice": 2, "cell": {"a": 4.016, "b": 6.66, "c": 6.992}, "sites": [["Sc", "4e", 0.25, 0.0021, 0.2383], ["Sb", "2a", 0.25, 0.25, 0.5827], ["Se", "2b", 0.25, 0.75, 0.9197]], "relaxed_in": "r²SCAN", "starting_structure": "a calculated one from the Open Quantum Materials Database"}, "ground_state": {"method": "r²SCAN", "program": "our DFT code", "energy_above_hull_meV_per_atom": 33, "magnetic_order": "none"}, "notes_on_the_results": {"notes": ["Within 1.5 eV of the Fermi level the density of states, per eV and atom and averaged over about 0.1 eV, is highest (1.58) at the upper end of that range. Within 1.5 eV of the Fermi level it is lowest (0.063) at −0.95 eV.", "The remaining notes are on the crystal's structure and ground state.", "The crystal lies 33 meV per atom above another structure of this formula, one built by analogy with a form of Sc₂SbS, in space group Pnma."]}, "run_times": {"this_property": ["Our DFT code, r²SCAN single point with density of states (8 atoms, 270 k-points, 1,600-point k-mesh for the density of states): 24 s on 16 vCPUs (AMD EPYC)."]}}